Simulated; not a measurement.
{"step": "CH3C(CH2)C(CH3)CH3* → dmbd* + H*", "abbreviations": {"dmbd": "2,3-dimethylbutadiene, C6H10"}, "face": "Ru(10-11)", "about": "Part of a network of reactions for the thermal atomic layer deposition of Ru on itself. The slab was cut from the crystal at rev-vdW-DF2's lattice (a = 2.711, c = 4.276 Å), and is 6.5 Å thick, with its lowest 50% of atoms held. In rev-vdW-DF2 its surface energy is 10% above that of the lowest face that was tried, (0001). In rev-vdW-DF2's tests of this slab with Cl, CO and an adatom, a finer k-mesh than the energies' moved an energy of adsorption by up to 0.02 eV (1.0%), a wider cell (where the site was the same) by 0.008 eV (0.4%), and more held layers by 0.09 eV (4.8%), where the percentages are of those energies' mean size.", "method": "Plane-wave PAW DFT in our DFT code. rev-vdW-DF2 made the structures and vibrations, from starts that learned potentials proposed, and r²SCAN+rVV10, optB88-vdW and RPBE are single points on those structures. optB88-vdW is close kin to rev-vdW-DF2, so their agreement shows little, and RPBE has no dispersion, so it binds large fragments too weakly. A star marks what is adsorbed. Each fragment is alone in its cell on a clean face, where a film that grows is crowded and rough. Energies are electronic, with no zero-point energy unless they say so. The slab is Ru56, with its lowest 28 atoms held, in a cell of 0.93 nm² by 25 Å, with a dipole correction. Its k-mesh is 2×2 shifted for structures and 3×3 for energies, which are extrapolated from a Gaussian smearing of 0.2 eV. Each energy had a search for lower electronic states. rev-vdW-DF2's also tested for a magnet, and the other methods have spin only where it found one. Wavenumbers are with the slab held still, so by the reduced mass the stretch of a bond to one of its atoms is too low, by up to about half where that atom is much the lighter. Reactants and products are each at their lowest found, and apart, from runs that aren't among those timed here. Atoms count as bonded within 1.22 times the sum of their covalent radii plus 0.1 Å, and hollows of different stacking aren't told apart.", "search": "The learned potential PET-MAD began 18 scans and 40 guesses with the bonds half made, and refined the lowest, which it also tried at 24 other places. Another learned potential climbed from 32 copies of the lowest tops. DFT tried 3 of the lowest paths, and a lower one may exist. Moves between sites and conformers are taken to be faster than the step. One calculator jumped between all these structures, which is the likely cause of any warning on its trajectory's energy.", "known_errors": ["Against 15 barriers of small molecules on Ru, Rh, Ir and NiAl, derived from measurements (three are those of functionals that match molecular beams, one of them RPBE), the mean absolute error was 0.41 eV (46% of the mean size) in rev-vdW-DF2, 0.50 (55%) in r²SCAN+rVV10, 0.35 (39%) in optB88-vdW and 0.16 (18%) in RPBE. On average rev-vdW-DF2 put the 7 from the gas 0.56 eV (77%) too low, the 5 splittings on the surface 0.29 eV (31%) too low and the 3 recombinations 0.28 eV (22%) too high. In rev-vdW-DF2, 29 differences between them of over 0.2 eV (0.87 on average) were 58% off, and 86% had the right sign. So rev-vdW-DF2 missed our pass mark (0.2 eV and 25%, with differences under 50% off and 85% right in sign). RPBE met it. Trends between faces are barely tested. No measured case had a halogen, a precursor or a large ligand, or was on Mo or a silicide.", "A random 162 steps were searched again on PET-MAD alone, about three times as hard and from another seed. In rev-vdW-DF2 its top was over 0.1 eV lower (about 14% of a typical barrier) in 24, and that much higher in 11. Only 10 of the lower ones were converged saddles that lead to the products, and those were at most 0.5 eV lower.", "As a test of the program alone, VASP made r²SCAN+rVV10 single points on the same structures for 1099 steps of smaller fragments without spin. Its barriers differed from our DFT code's by a mean 0.004 eV (0.6% of their mean size), and by at most 0.03."], "outcome": "The top is a saddle that was converged on DFT's forces, with a negative curvature along its mode. DFT relaxations from its two sides gave the structures before and after it. Those could stop at 0.05 eV/Å, so either may be a shelf and no true minimum.", "top_above_the_reactants_eV": {"rev-vdW-DF2": 0.12, "r²SCAN+rVV10": 0.1, "optB88-vdW": 0.23, "RPBE": 0.36, "range": "0.26 eV, 128% of their mean size (0.13 eV without RPBE)"}, "reaction_energy_eV": {"rev-vdW-DF2": -0.69, "r²SCAN+rVV10": -0.75, "optB88-vdW": -0.61, "RPBE": -0.58, "range": "0.17 eV, 26% of their mean size (0.14 eV without RPBE)", "signs": "agree"}, "rates": {"about": "By transition-state theory, at kT/h over the highest in free energy of the top and the two sides, with no tunnelling, diffusion or count of equivalent paths. Where two fragments meet, a constant is per site, and is to be multiplied by both coverages. The adsorbate's atoms vibrate harmonically on a rigid slab, with imaginary modes and those under 50 cm⁻¹ raised to that, which understates the entropy of what is loosely bound.", "°C": [200, 300, 400], "forward": {"rev-vdW-DF2_zero_point_change_to_the_top_eV": -0.12, "rev-vdW-DF2_prefactor_over_the_top_at_300_°C_per_s": "1.2e+12", "log10_rate_constant_per_s": {"rev-vdW-DF2": [12.1, 12.1, 12.1], "r²SCAN+rVV10": [12.3, 12.3, 12.3], "optB88-vdW": [10.9, 11.2, 11.3], "RPBE": [9.6, 10.0, 10.3], "range": [2.7, 2.3, 2.0], "range_without_RPBE": [1.4, 1.1, 1.0]}}, "backward": {"rev-vdW-DF2_zero_point_change_to_the_top_eV": -0.03, "rev-vdW-DF2_prefactor_over_the_top_at_300_°C_per_s": "9.5e+12", "log10_rate_constant_per_s": {"rev-vdW-DF2": [4.6, 6.1, 7.2], "r²SCAN+rVV10": [4.2, 5.7, 6.8], "optB88-vdW": [4.3, 5.9, 6.9], "RPBE": [3.2, 5.0, 6.2], "range": [1.4, 1.1, 1.0], "range_without_RPBE": [0.4, 0.4, 0.4]}}}, "in_rev-vdW-DF2": {"apart": {"CH3C(CH2)C(CH3)CH3*": "C to 3 Ru; C to 1 Ru (×2)", "dmbd*": "C to 2 Ru (×2); C to 1 Ru (×2)", "H*": "H to 3 Ru"}, "along_the_path": {"before": {"eV_against_the_top_on_the_structures_mesh": -0.03, "parting_C14–H17_Å": 1.22, "bonded": "C to 2 Ru; H to 1 Ru (×2); C to 1 Ru (×3)"}, "top": {"eV_against_the_top_on_the_structures_mesh": 0.0, "parting_C14–H17_Å": 1.43, "bonded": "C to 2 Ru; H to 1 Ru (×2); C to 1 Ru (×3)"}, "after": {"eV_against_the_top_on_the_structures_mesh": -0.47, "parting_C14–H17_Å": 2.77, "bonded": "C to 3 Ru; C to 1 Ru (×3); H to 3 Ru"}}, "at_the_top": {"bonds_to_the_slab_Å": {"C1–Ru(s)": [2.24, 2.33], "H3–Ru(s)": [2.0], "C4–Ru(s)": [2.18], "C9–Ru(s)": [2.22], "C14–Ru(s)": [2.27], "H17–Ru(s)": [1.74]}, "own_bonds_Å": {"C1–H3": 1.15, "C1–C4": 1.46, "C4–C5": 1.52, "C4–C9": 1.49, "C9–C10": 1.52, "C9–C14": 1.46}, "bader_charge_e": -0.41, "bader_charges_e": {"C1": -0.28, "C4": -0.08, "C5": 0.01, "C9": -0.08, "C10": 0.01, "C14": -0.1}, "work_function_eV": {"clean": 5.2, "with_it": 4.01}, "d_band_centre_of_the_bonded_atoms_when_clean_eV": -1.38, "largest_move_of_a_slab_atom_Å": 0.2, "wavenumbers_cm-1": "638i 83 99 126 182 190 232 302 304 324 356 388 400 434 474 492 602 624 689 864 908 958 965 981 995 1030 1037 1095 1131 1169 1251 1297 1333 1339 1354 1392 1410 1423 1427 1435 1632 2463 2838 2875 2893 2907 2927 2982 2988 3003 3059", "structure_Å": "C1 0.00 0.00 1.65; H2 -0.61 0.84 2.04; H3 1.09 0.21 1.95; C4 -0.50 -1.34 1.97; C5 -1.80 -1.39 2.75; H6 -2.46 -0.56 2.45; H7 -2.35 -2.33 2.60; H8 -1.60 -1.27 3.83; C9 0.45 -2.47 2.14; C10 -0.13 -3.74 2.72; H11 0.60 -4.56 2.69; H12 -1.03 -4.09 2.17; H13 -0.43 -3.59 3.77; C14 1.88 -2.26 2.39; H15 2.35 -3.06 2.99; H16 2.23 -1.27 2.68; H17 2.80 -2.43 1.32; Ru(s) -0.76 -1.21 -0.20; Ru(s) 1.50 0.22 0.00; Ru(s) 1.50 -2.61 0.18"}}, "run_times": ["a search for a fragment's poses with the learned potential PET-MAD (73 atoms): 391 s on 16 vCPUs (AMD EPYC).", "a search for a step's saddles with the learned potential PET-MAD (73 atoms): 624 s on 16 vCPUs (Intel Xeon).", "rev-vdW-DF2 search for a saddle and its ends in our DFT code, with the learned potential PET-MAD choosing the steps (73 atoms): 548 s on 16 vCPUs (AMD EPYC).", "rev-vdW-DF2 relaxation of a slab in our DFT code (56 atoms): 27 s on 16 vCPUs (AMD EPYC).", "rev-vdW-DF2 single point on a slab in our DFT code, with a search for lower electronic states, 3 runs (56 to 73 atoms): 19 to 386 s each on 16 vCPUs (AMD EPYC).", "r²SCAN+rVV10 single point on a slab in our DFT code, with a search for lower electronic states, 2 runs (56 to 73 atoms): 107 to 194 s each on 16 vCPUs (AMD EPYC, Intel Xeon).", "optB88-vdW single point on a slab in our DFT code, with a search for lower electronic states, 2 runs (56 to 73 atoms): 67 to 68 s each on 16 vCPUs (Intel Xeon).", "RPBE single point on a slab in our DFT code, with a search for lower electronic states, 2 runs (56 to 73 atoms): 29 to 34 s each on 16 vCPUs (AMD EPYC).", "searches for saddles and their ends with a learned potential, and not DFT (73 atoms): 13 s on one shared H100.", "rev-vdW-DF2 force constants of an adsorbate by finite differences in our DFT code, 3 runs (73 atoms): 488 to 1,142 s each on 16 vCPUs (Intel Xeon)."]}